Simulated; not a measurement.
{"property": "hyperfine couplings of a paramagnetic defect, as ESR and ENDOR would see them", "host": "wurtzite AlN", "formula": "AlN", "defect": "an interstitial C", "symbol": "C_i", "charge": 1, "spin_S": "1/2", "method": "Every coupling is calculated by DFT, and not measured, in the plane-wave PAW program VASP 6.6.1 (a patched build), with the tensors as in Szász, Hornos, Marsman and Gali (Phys. Rev. B 88, 075202). Each is under its method's name: the screened hybrid HSE06; DD-PBE0, an unscreened hybrid with a share of 1/ε∞ = 0.236 of exact exchange (with ε∞ from r²SCAN in our DFT code); the meta-GGA r²SCAN; or the GGA PBEsol. With less exact exchange a trapped carrier tends to spread further. The cell has 160 sites, on r²SCAN's lattice from our DFT code, with the Γ point alone, a cutoff of 400 eV and the PAW files Al_GW, C and N. The starting structure and the spin came from an earlier search over sites, shapes and spins, in r²SCAN and HSE06 in our DFT code. HSE06 relaxed it at that spin, aiming at forces under 0.05 eV/Å. Each method was then made self-consistent at that one structure and spin, from HSE06's orbitals. To show the one k-point's error, which is probably smaller in the hybrids, PBEsol was also run on a 2×2×2 Monkhorst–Pack mesh. The contact term includes VASP's perturbative term for the core's polarisation at C and N, which VASP finds with a GGA's potential in every method. It leaves out the frozen core's polarisation at Al. The calculation is scalar-relativistic, with no spin–orbit coupling, and so has no g shift and no orbital term. It has no vibrations either. Nuclear spins, moments and abundances are from EasySpin's table, after Stone (IAEA INDC(NDS)-0658 and 0650).", "lab_check": "For nuclei other than transition-metal guests' own, the method passed its check against 73 measured couplings of 45 centres: HSE06's median error in a coupling's size was 7%, with 65 within 30%. DD-PBE0's was 7%, r²SCAN's 10% and PBEsol's 19%. HSE06's median error in 16 measured quadrupole couplings' sizes was 8%, and 58 of 71 centres had the point group of their source's model. Signs weren't checked, and many of the measured values were read from abstracts or from others' tables. Another 8 measured centres have no finished calculation.", "known_error": "In tests in HSE06 on a few centres, the largest coupling of the atom with the most spin changed by up to 7% in a cell twice as large (5 centres, in SiC, AlN, Si₃N₄ and HfO₂), by up to 3% with a higher cutoff and finer grids (9 centres), and by under 1% when relaxed further (10). In the first two of those tests, weaker couplings changed by up to 11% and 6%. All of those were at the Γ point. For five more centres in smaller cells of InGaZnO₄, In₂O₃ and ZnO, three of them at a mean-value point, the higher cutoff and finer grids changed none by over 4%. In narrower gaps the spin reaches further, and the errors are larger: for Se⁺ in Si, in PBEsol, 512 sites on a mesh changed the nearest Si's coupling by about 20%, and a weaker one by over a factor of two. Each PAW file was tested on a few small radicals or free ions, against all-electron X2C in PySCF in the same functional, with the coupling's operator by our own code. Each isotope below has VASP's error in a for the worst test with s-like spin, and for the worst with pure p or d spin, whose a comes from polarisation alone, where there was such a test. Those errors are percentages of the all-electron HSE06 value, and a positive one lies on the side away from zero. With p or d spin, much of r²SCAN's and PBEsol's difference from HSE06 in a is this error in the core's treatment, so b and the atoms' spins compare the functionals more fairly. The field gradients weren't tested in that way. Quadrupole couplings of B, Zn, Ga, Ge and In may be somewhat off. Searching 47 defects again, with three times the random moves, found a state that was over 0.1 eV lower at 5 of their 154 stable charges (3%), all in oxides.", "definitions": "Couplings are for H = S·A·I, with the state's whole spin S, and include the sign of the isotope's magnetic moment. The isotropic part a is the contact term. The axial part b is half of the dipolar principal value of largest size, so an axial tensor has a + 2b along its axis and a − b across it. At g = 2, 28.0 MHz splits a line by 1 mT. Vzz is the electric field gradient's principal value of largest size, and η is |Vxx − Vyy|/|Vzz|. In the methods other than HSE06, b and Vzz are from the principal values whose axes lie nearest to HSE06's. An atom's spin is the net spin, in electrons, of all the space that is nearer to it than to any other atom, so a vacancy's is shared among its neighbours. The parts by angular momentum are those within its PAW sphere, which misses much of a diffuse orbital and can take in some of a neighbour's. Places are in Å from the defect's middle. They and the axes are in the Cartesian frame of the primitive cell below. A small v is a vacancy.", "notes": ["The quadrupole coupling of Al may be somewhat too small, through its PAW file."], "structure_in_HSE06": {"in_words": "One C lies 0.57 Å from a 4-fold site of N, with 1 N at 1.24 Å and 2 Al at 1.95 to 1.96 Å. Of the host's other atoms, these have drawn apart: Al–N from 1.89 to 2.72 Å and Al–N from 1.89 to 2.66 Å.", "atoms_as_element_x_y_z_spin": ["C 0.00 0.00 0.00 0.27", "N -0.81 -0.52 -0.77 0.47", "Al -0.36 1.87 0.43 0.06", "Al 1.44 -1.26 0.43 0.06", "Al -2.19 -1.29 0.30 0.00"]}, "spin_on_all_atoms_by_element": {"HSE06": {"Al": 0.16, "C": 0.27, "N": 0.57}, "DD-PBE0": {"Al": 0.16, "C": 0.27, "N": 0.57}, "r²SCAN": {"Al": 0.16, "C": 0.27, "N": 0.57}, "PBEsol": {"Al": 0.18, "C": 0.28, "N": 0.54}, "PBEsol on the mesh": {"Al": 0.17, "C": 0.28, "N": 0.55}}, "isotopes": {"¹³C": {"I": "1/2", "γ/2π_MHz/T": 10.708, "natural_abundance_percent": 1.07, "tests_on_radicals": {"with s-like spin": {"all_electron_a_in_HSE06_MHz": 288, "VASP's_error_percent": {"HSE06": 1, "r²SCAN": 9, "PBEsol": 5}}, "with pure p spin": {"all_electron_a_in_HSE06_MHz": 83.2, "VASP's_error_percent": {"HSE06": 5, "r²SCAN": 40, "PBEsol": 19}}, "VASP's_error_in_b_in_HSE06_percent": 3}}, "²⁷Al": {"I": "5/2", "γ/2π_MHz/T": 11.103, "Q_barn": 0.1466, "natural_abundance_percent": 100.0, "tests_on_radicals": {"with s-like spin": {"all_electron_a_in_HSE06_MHz": 640, "VASP's_error_percent": {"HSE06": -1, "r²SCAN": -5, "PBEsol": 0}}, "with pure p spin": {"all_electron_a_in_HSE06_MHz": -118, "VASP's_error_percent": {"HSE06": 4, "r²SCAN": 11, "PBEsol": -4}}, "VASP's_error_in_b_in_HSE06_percent": 0}}, "¹⁴N": {"I": "1", "γ/2π_MHz/T": 3.078, "Q_barn": 0.02044, "natural_abundance_percent": 99.632, "tests_on_radicals": {"with s-like spin": {"all_electron_a_in_HSE06_MHz": 127, "VASP's_error_percent": {"HSE06": 2, "r²SCAN": 13, "PBEsol": 5}}, "with pure p spin": {"all_electron_a_in_HSE06_MHz": 26.2, "VASP's_error_percent": {"HSE06": 6, "r²SCAN": 67, "PBEsol": 22}}, "VASP's_error_in_b_in_HSE06_percent": 3}}}, "about_the_shells": "No symmetry was imposed on the runs. The approximate point group has those of the crystal's operations that keep the nearby atoms within 0.07 Å (0.2 Å in a flexible network, if its bonds match), and the main spins and their couplings within 15%, in HSE06 or on a mesh if one was run. Spins and tensors are averaged over it, since the supercell and its k-point often have less symmetry than the defect. Where they split like nuclei by more than that, the group found is too low. A shell is the nuclei of one element that lie about as far from the defect's middle and whose principal values match within about 5% of the largest, by symmetry or by chance. Its values are their mean, and its place, neighbours and axis are those of one of them. Only the defect's own atoms, those with the most spin and the most strongly coupled are given, and none that lies nearly as close to the defect's image in the next cell. The values are for one frozen structure, whose spin can be gathered on fewer atoms than ESR finds. A real centre that hops or tunnels between like distortions shows their average, and one on another of the host's sites may differ.", "approximate_point_group": "Cs", "shells": [{"nucleus": "¹³C", "count": 1, "role": "the defect's own", "place_Å": "0.00 0.00 0.00", "from_the_nearest_atom_with_the_most_spin_Å": 1.24, "neighbours": "1 N at 1.24 Å and 2 Al at 1.95 to 1.96 Å", "spin_on_each_atom": {"HSE06": 0.272, "DD-PBE0": 0.272, "r²SCAN": 0.265, "PBEsol": 0.276, "PBEsol on the mesh": 0.276}, "spin_in_its_sphere_in_HSE06": {"s": 0.003, "p": 0.151}, "isotropic_a_MHz": {"HSE06": -17.8, "DD-PBE0": -18.4, "r²SCAN": -5.91, "PBEsol": -12.5, "PBEsol on the mesh": -12.5}, "core's_part_of_a_in_HSE06_MHz": -35.6, "axial_b_MHz": {"HSE06": 33.9, "DD-PBE0": 33.9, "r²SCAN": 35.1, "PBEsol": 32.0, "PBEsol on the mesh": 32.0}, "principal_values_in_HSE06_MHz": [-54.9, 50.0, -48.6], "axis_of_b_in_HSE06": "-0.50 0.87 0.00"}, {"nucleus": "²⁷Al", "count": 2, "place_Å": "-0.36 1.87 0.43", "from_the_nearest_atom_with_the_most_spin_Å": 2.72, "neighbours": "3 N at 1.85 to 1.86 Å and 1 C at 1.95 Å", "spin_on_each_atom": {"HSE06": 0.064, "DD-PBE0": 0.064, "r²SCAN": 0.065, "PBEsol": 0.065, "PBEsol on the mesh": 0.064}, "spin_in_its_sphere_in_HSE06": {"s": 0.015, "p": 0.034, "d": 0.011}, "isotropic_a_MHz": {"HSE06": 130, "DD-PBE0": 131, "r²SCAN": 136, "PBEsol": 134, "PBEsol on the mesh": 132}, "axial_b_MHz": {"HSE06": 14.8, "DD-PBE0": 14.9, "r²SCAN": 14.6, "PBEsol": 14.6, "PBEsol on the mesh": 14.5}, "principal_values_in_HSE06_MHz": [160, 115, 115], "axis_of_b_in_HSE06": "-0.07 0.95 0.29", "quadrupole_coupling_eQVzz/h_MHz": {"HSE06": 9.99, "DD-PBE0": 9.98, "r²SCAN": 9.33, "PBEsol": 9.22, "PBEsol on the mesh": 9.12}, "η_in_HSE06": 0.18}, {"nucleus": "¹⁴N", "count": 1, "role": "the one with the most spin in HSE06", "place_Å": "-0.81 -0.52 -0.77", "neighbours": "1 C at 1.24 Å and 2 Al at 1.91 Å", "spin_on_each_atom": {"HSE06": 0.467, "DD-PBE0": 0.465, "r²SCAN": 0.463, "PBEsol": 0.421, "PBEsol on the mesh": 0.421}, "spin_in_its_sphere_in_HSE06": {"s": 0.01, "p": 0.308}, "isotropic_a_MHz": {"HSE06": 13.6, "DD-PBE0": 12.9, "r²SCAN": 23.2, "PBEsol": 5.9, "PBEsol on the mesh": 5.78}, "core's_part_of_a_in_HSE06_MHz": -25.3, "axial_b_MHz": {"HSE06": 25.1, "DD-PBE0": 25.0, "r²SCAN": 24.9, "PBEsol": 21.9, "PBEsol on the mesh": 22.0}, "principal_values_in_HSE06_MHz": [63.7, -11.9, -11.1], "axis_of_b_in_HSE06": "-0.50 0.87 0.00", "quadrupole_coupling_eQVzz/h_MHz": {"HSE06": 2.34, "DD-PBE0": 2.34, "r²SCAN": 2.29, "PBEsol": 2.38, "PBEsol on the mesh": 2.4}, "η_in_HSE06": 0.79}, {"nucleus": "²⁷Al", "count": 1, "place_Å": "-2.19 -1.29 0.30", "from_the_nearest_atom_with_the_most_spin_Å": 1.91, "neighbours": "4 N at 1.84 to 1.91 Å", "spin_on_each_atom": {"HSE06": 0.0, "DD-PBE0": 0.0, "r²SCAN": 0.0, "PBEsol": 0.001, "PBEsol on the mesh": 0.001}, "spin_in_its_sphere_in_HSE06": {"s": -0.001, "p": -0.002, "d": 0.001}, "isotropic_a_MHz": {"HSE06": -9.05, "DD-PBE0": -8.94, "r²SCAN": -9.34, "PBEsol": -6.43, "PBEsol on the mesh": -7.0}, "axial_b_MHz": {"HSE06": 0.76, "DD-PBE0": 0.76, "r²SCAN": 0.77, "PBEsol": 0.72, "PBEsol on the mesh": 0.7}, "principal_values_in_HSE06_MHz": [-9.81, -9.81, -7.54], "axis_of_b_in_HSE06": "0.75 0.43 -0.50", "quadrupole_coupling_eQVzz/h_MHz": {"HSE06": 15.5, "DD-PBE0": 15.5, "r²SCAN": 14.8, "PBEsol": 15.0, "PBEsol on the mesh": 14.9}, "η_in_HSE06": 0.34}, {"nucleus": "²⁷Al", "count": 2, "place_Å": "-5.10 -1.14 0.27", "from_the_nearest_atom_with_the_most_spin_Å": 4.46, "neighbours": "4 N at 1.86 to 1.90 Å", "spin_on_each_atom": {"HSE06": 0.002, "DD-PBE0": 0.002, "r²SCAN": 0.003, "PBEsol": 0.003, "PBEsol on the mesh": 0.003}, "spin_in_its_sphere_in_HSE06": {"s": 0.001, "p": 0.001}, "isotropic_a_MHz": {"PBEsol": 8.48, "PBEsol on the mesh": 5.52}, "axial_b_MHz": {"HSE06": 0.53, "DD-PBE0": 0.53, "r²SCAN": 0.58, "PBEsol": 0.6, "PBEsol on the mesh": 0.62}, "principal_values_in_HSE06_MHz": [7.3, 5.8, 5.64], "axis_of_b_in_HSE06": "0.77 0.54 -0.34", "quadrupole_coupling_eQVzz/h_MHz": {"HSE06": -2.52, "DD-PBE0": -2.53, "r²SCAN": -2.46, "PBEsol": -2.45, "PBEsol on the mesh": -2.45}, "η_in_HSE06": 0.95}, {"nucleus": "²⁷Al", "count": 1, "place_Å": "-0.48 -0.29 -2.63", "from_the_nearest_atom_with_the_most_spin_Å": 1.91, "neighbours": "4 N at 1.85 to 1.91 Å", "spin_on_each_atom": {"HSE06": 0.01, "DD-PBE0": 0.01, "r²SCAN": 0.01, "PBEsol": 0.013, "PBEsol on the mesh": 0.013}, "spin_in_its_sphere_in_HSE06": {"s": -0.001, "p": -0.001, "d": 0.003}, "isotropic_a_MHz": {"HSE06": -5.84, "DD-PBE0": -5.74, "r²SCAN": -6.24, "PBEsol": -2.92, "PBEsol on the mesh": -2.7}, "axial_b_MHz": {"HSE06": -0.7, "DD-PBE0": -0.7, "r²SCAN": -0.7, "PBEsol": -0.8, "PBEsol on the mesh": -0.8}, "principal_values_in_HSE06_MHz": [-7.23, -5.79, -4.49], "quadrupole_coupling_eQVzz/h_MHz": {"HSE06": 16.8, "DD-PBE0": 16.8, "r²SCAN": 16.1, "PBEsol": 16.0, "PBEsol on the mesh": 15.9}, "η_in_HSE06": 0.22}, {"nucleus": "¹⁴N", "count": 2, "place_Å": "1.20 2.52 -0.32", "from_the_nearest_atom_with_the_most_spin_Å": 3.68, "neighbours": "4 Al at 1.85 to 1.91 Å", "spin_on_each_atom": {"HSE06": 0.014, "DD-PBE0": 0.014, "r²SCAN": 0.014, "PBEsol": 0.015, "PBEsol on the mesh": 0.016}, "spin_in_its_sphere_in_HSE06": {"s": 0.002, "p": 0.009}, "isotropic_a_MHz": {"HSE06": 4.3, "DD-PBE0": 4.31, "r²SCAN": 4.73, "PBEsol": 4.52, "PBEsol on the mesh": 4.27}, "core's_part_of_a_in_HSE06_MHz": -0.59, "axial_b_MHz": {"HSE06": 0.81, "DD-PBE0": 0.81, "r²SCAN": 0.84, "PBEsol": 0.85, "PBEsol on the mesh": 0.91}, "principal_values_in_HSE06_MHz": [5.92, 3.51, 3.48], "axis_of_b_in_HSE06": "0.55 0.83 -0.07", "quadrupole_coupling_eQVzz/h_MHz": {"HSE06": -0.41, "DD-PBE0": -0.41, "r²SCAN": -0.39, "PBEsol": -0.34, "PBEsol on the mesh": -0.33}, "η_in_HSE06": 0.84}, {"nucleus": "¹⁴N", "count": 2, "place_Å": "-0.40 1.61 2.27", "from_the_nearest_atom_with_the_most_spin_Å": 3.73, "neighbours": "4 Al at 1.86 to 1.91 Å", "spin_on_each_atom": {"HSE06": 0.015, "DD-PBE0": 0.015, "r²SCAN": 0.016, "PBEsol": 0.017, "PBEsol on the mesh": 0.018}, "spin_in_its_sphere_in_HSE06": {"s": 0.002, "p": 0.009}, "isotropic_a_MHz": {"HSE06": 3.9, "DD-PBE0": 3.9, "r²SCAN": 4.4, "PBEsol": 3.9, "PBEsol on the mesh": 3.9}, "core's_part_of_a_in_HSE06_MHz": -0.7, "axial_b_MHz": {"HSE06": 0.9, "DD-PBE0": 0.91, "r²SCAN": 0.95, "PBEsol": 0.96, "PBEsol on the mesh": 0.98}, "principal_values_in_HSE06_MHz": [5.71, 3.02, 2.98], "axis_of_b_in_HSE06": "-0.03 0.49 0.87", "quadrupole_coupling_eQVzz/h_MHz": {"HSE06": 0.38, "DD-PBE0": 0.38, "r²SCAN": 0.36, "PBEsol": 0.33, "PBEsol on the mesh": 0.33}, "η_in_HSE06": 0.95}], "agreement_between_methods": {"about": "Each is against HSE06. The overlap is 1 − Σ|s − s′|/Σ(|s| + |s′|) over all atoms, and is 1 where their spins are the same. The counts and the mean are over the shells above that have a principal value of 5 MHz or more in HSE06, and the mean is of the changes' sizes, in the principal value whose axis lies nearest to that of HSE06's largest. DD-PBE0 has nearly HSE06's share of exact exchange in this host, so their agreement is little test.", "DD-PBE0": {"overlap_of_the_atoms'_spins": 1.0, "shells_with_the_same_sign_of_a": "8 of 8", "same_strongest_shell": true, "mean_change_in_the_largest_principal_value_percent": 1}, "r²SCAN": {"overlap_of_the_atoms'_spins": 0.99, "shells_with_the_same_sign_of_a": "8 of 8", "same_strongest_shell": true, "mean_change_in_the_largest_principal_value_percent": 10}, "PBEsol": {"overlap_of_the_atoms'_spins": 0.95, "shells_with_the_same_sign_of_a": "8 of 8", "same_strongest_shell": true, "mean_change_in_the_largest_principal_value_percent": 18}}, "host_crystal": {"space_group": "P6_3mc", "primitive_cell_Å": ["3.1071 0.0000 0.0000", "-1.5536 2.6908 0.0000", "0.0000 0.0000 4.9789"], "supercell_matrix": [[-4, 0, 0], [1, -2, 2], [2, 5, 0]], "nearest_image_Å": 12.4}, "run_times": ["a rough start in PBEsol or PBEsol+U, an HSE06 relaxation, and the couplings in HSE06 and then in the three other methods, and in PBEsol on a mesh, in VASP (161 atoms): 2,403 s on 16 vCPUs (Intel Xeon)."]}